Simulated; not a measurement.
{"formula": "Cs4Mg3Cl10", "space_group": "I4/mmm", "property": "band gap", "method": {"name": "HSE06, without phonons or spin–orbit coupling, but for the values that name the coupling", "program": "dft"}, "notes": ["Coordinates of k are in the reciprocal axes of the conventional cell."], "values": {"band_gap_eV": 5.84, "gap_type": "indirect", "valence_top_at": "zone-boundary point k = (0.5, 0.5, 0)", "conduction_bottom_at": "Γ", "least_direct_gap_eV": 6.08, "least_direct_gap_at": "Γ", "band_gap_with_spin_orbit_eV": 5.83}, "structure": {"cell": {"a": 5.047, "c": 36.934}, "sites": [["Cs", "4e", 0, 0, 0.2982], ["Cs", "4e", 0, 0, 0.4323], ["Mg", "2a", 0, 0, 0], ["Mg", "4e", 0, 0, 0.1373], ["Cl", "4c", 0, 0.5, 0], ["Cl", "4e", 0, 0, 0.0683], ["Cl", "4e", 0, 0, 0.2044], ["Cl", "8g", 0, 0.5, 0.1359]], "relaxed_in": "r²SCAN+rVV10", "starting_structure": "a calculated one from the Alexandria database"}, "ground_state": {"method": "r²SCAN+rVV10", "program": "dft", "energy_above_hull_meV_per_atom": 7, "band_gap_eV": 5.23, "magnetic_order": "none"}, "notes_on_the_results": {"notes": ["The gap with spin–orbit coupling is HSE06's, less the 0.01 eV that the coupling takes from the gap in r²SCAN on this structure."], "on_the_method": {"known_error": "In our tests on ten ionic halides to which it gave 4 to 6 eV, HSE06 was 1.1 to 2.6 eV narrower than the measured band gap."}}, "run_times": {"this_property": ["HSE06 single point with band energies (17 atoms, 25 k-points, bands at 5 k-points): 62 s on 16 vCPUs (Intel Xeon).", "r²SCAN single point, 2 runs (17 atoms): 8 s (25 k-points) and 12 s (81 k-points) on 4 vCPUs (Intel Xeon).", "r²SCAN single point with band energies (17 atoms, 25 k-points, bands at 30 k-points): 7 s on 16 vCPUs (AMD EPYC).", "r²SCAN single point with band energies (17 atoms, 25 k-points, bands at 12 k-points): 13 s on 4 vCPUs (Intel Xeon).", "r²SCAN+SOC single point with band energies (17 atoms, 25 k-points, with a search for the band edges over many further k-points): 12 s on 16 vCPUs (AMD EPYC).", "Together these used 24 vCPU-minutes.", "Of these, the runs added for a study of the band edges with spin–orbit coupling (methods run: r²SCAN, r²SCAN+SOC) used 7.3 vCPU-minutes.", "A calculation may also rest on runs that weren't added for it."]}}